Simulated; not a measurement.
{"formula": "K2Cu2Br5", "space_group": "Ima2", "property": "relaxed structure and formation energy", "method": {"name": "r²SCAN+rVV10", "program": "dft"}, "notes": ["A learned potential took the relaxation's first steps, and DFT finished it. No distortion of lower symmetry was looked for, except any that an order of spins or orbitals brings, so the crystal may be unstable against one.", "The hull is built from a list of measured and predicted phases of these elements, in the same method. Most of those were relaxed by a learned potential and then loosely by DFT, which in a few left the potential's cell as it was.", "In our tests the cohesive energies of 22 transition metals missed by 0.4 eV per atom on average, and a compound carries its elements' errors in proportion.", "The states at the Fermi level are averaged over about 0.1 eV.", "A label such as Cu1 counts that element's sites, in the structure's order.", "The formation energy is relative to bcc K, fcc Cu and solid Br₂.", "Our list of phases has no other structure of this formula, so none was compared.", "r²SCAN binds monovalent Cu in halides too weakly against divalent Cu and the metal, by 0.3 to 0.5 eV for each Cu atom in our tests against measurement. So it makes the real CuCl, CuBr and CuI unstable, and halides with less Cu too stable.", "Without a U, r²SCAN+rVV10 can turn an insulating oxide or halide with moments into a metal.", "r²SCAN+rVV10 can give a metal moments that are too large, or that the real one lacks, and can choose the wrong order."], "caution": "Some of these results are doubtful; see the notes after them.", "values": {"formation_energy_eV_per_atom": -1.088, "energy_above_hull_meV_per_atom": 20, "cohesive_energy_eV_per_atom": 3.03, "band_gap_eV": 0.0, "states_at_fermi_level_per_eV_per_atom": 0.38, "unenhanced_sommerfeld_coefficient_mJ_per_K2_per_mol_of_atoms": 0.89, "density_g_per_cm3": 3.89, "volume_Å3_per_atom": 28.72, "magnetic_order": "ferromagnetic", "kind_of_order_is_decided_in_this_method": false, "net_moment_μB_per_formula_unit": 0.59, "dimensions_of_bonding": 3, "is_polar": true, "nearest_neighbours_Å": {"Cu–Br": 2.4, "K–Br": 3.16}, "neighbours": {"K": "9 Br at 3.16 to 3.70 Å", "Cu1": "6 Br (4 at 2.46 and 2 at 3.10 Å) [CuBr₆ octahedron, uneven bonds]", "Cu2": "4 Br (2 at 2.40, 1 at 2.45 and 1 at 2.49 Å) [CuBr₄, with angles of 101, 114 and 139°]", "Br1": "2 Cu at 2.45 and 2.49 Å (114° apart) and 2 K at 3.16 Å", "Br2": "2 Cu at 2.46 Å (179° apart) and 4 K (2 at 3.37 and 2 at 3.38 Å)", "Br3": "2 Cu at 2.40 and 3.10 Å (157° apart) and 4 K at 3.44 to 3.70 Å"}, "lowest_mixture_of_other_formulas": [{"formula": "Cu3Br4", "space_group": "P-43m", "share_of_atoms": 0.389, "formation_energy_eV_per_atom": -0.405, "structure_is_from": "OQMD"}, {"formula": "KBr", "space_group": "Fm-3m", "share_of_atoms": 0.333, "formation_energy_eV_per_atom": -1.979, "structure_is_from": "the Materials Project"}, {"formula": "KCuBr3", "space_group": "P2_1/c", "share_of_atoms": 0.278, "formation_energy_eV_per_atom": -1.048, "structure_is_by_analogy": true}], "energy_above_that_mixture_meV_per_atom": 20}, "structure": {"cell": {"a": 21.372, "b": 6.963, "c": 6.948}, "sites": [["K", "8c", 0.1084, 0.0053, 0], ["Cu", "4a", 0, 0, 0.4975], ["Cu", "4b", 0.25, 0.5885, 0.0513], ["Br", "4b", 0.25, 0.5888, 0.409], ["Br", "8c", 0.0013, 0.7494, 0.248], ["Br", "8c", 0.1448, 0.0135, 0.4861]], "relaxed_in": "r²SCAN+rVV10", "before_relaxation": {"source": "a calculated one from the Alexandria database", "space_group": "Ima2", "cell": {"a": 21.928, "b": 7.118, "c": 7.093}, "sites": [["K", "8c", 0.1105, 0.0069, 0], ["Cu", "4a", 0, 0, 0.495], ["Cu", "4b", 0.25, 0.5825, 0.0417], ["Br", "4b", 0.25, 0.6006, 0.3923], ["Br", "8c", 0.0021, 0.749, 0.2462], ["Br", "8c", 0.1466, 0.0205, 0.4823]]}}, "notes_on_the_results": {"notes": ["Through its 6 Br, Cu1 shares corners with 6 Cu (Cu–Br–Cu 157 to 179°). Through its 4 Br, Cu2 shares corners with 4 Cu (Cu–Br–Cu 114 to 157°). That count leaves out K.", "The magnetic order is undecided, since the lowest states are too close to rank with confidence."], "on_the_method": {"known_error": "On compounds with a large volume per atom in our tests, it missed measured formation enthalpies by 0.06 eV per atom and volumes by 1.7% on average. Its competing phases and elements may have used any of our builds. Put on one zero, their energies agreed within 0.13 meV per atom in nine of ten, but about one magnetic run in fifty ended in another state."}}, "run_times": {"relaxation_and_ground_state": ["The learned potential PET-MAD, first guess at the structure, which DFT may not use (18 atoms): 16 s on 4 vCPUs (AMD EPYC).", "r²SCAN+rVV10 single point, 2 runs (18 atoms): 24 s (36 k-points, light settings) and 62 s (24 k-points, spin-polarised) on 4 vCPUs (Intel Xeon).", "r²SCAN+rVV10 single point, 15 runs (spin-polarised): from 12 s (36 atoms, 18 k-points, light settings) to 7.2 min (72 atoms, 48 k-points) on 16 vCPUs, summing to 19 min.", "r²SCAN+rVV10 relaxation (18 atoms, 72 k-points, spin-polarised, 6 steps): 64 s on 16 vCPUs (Intel Xeon).", "r²SCAN+rVV10 single point with band energies (18 atoms, 192 k-points, bands at 93 k-points, spin-polarised): 98 s on 16 vCPUs (Intel Xeon).", "Together these used 6.0 vCPU-hours."]}}